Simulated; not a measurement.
{"formula": "WMo2NiB3", "space_group": "Cmcm", "property": "orbital make-up of the electronic states", "method": {"name": "r²SCAN, with Löwdin's projections of the states", "program": "our DFT code", "known_error": "In our tests on 61 crystals, our DFT code and VASP agreed within 0.05 eV on a centre and 1 point on a share nine times in ten, but another choice of orbitals often changes a share by 10 to 60% of itself, and typically moves a centre by 0.1 eV, or by 0.3 for an early metal's d and 0.7 for a metal's p."}, "notes": ["Our DFT code projects the states on free atoms' orbitals, made orthogonal by Löwdin's method, and our own script averages over energy, so counts and shares are approximate.", "A shell's centre is the mean energy of the middle 80% of its filled states, over all its element's atoms, and its marks are the means around their 10% and 90% points. Its count includes its share of the bonds, so a formally empty shell has one too.", "Energies are from the Fermi level, and states are counted down to −12 eV, or −17 for W 5d, Mo 4d and B 2p. A shell may have gaps between its marks, so its centre is a mean and needn't be a level. Weight in a distant band can pull a mark far out, and the centre too.", "Densities of states are of both spins, and are converged to about 5%, except beside narrow peaks and in dips. Those at the Fermi level are averaged over about 0.1 eV, so beside a steep edge they take in its tail.", "The rest of the states lies in shells that aren't named, such as most elements' outer s, or in no orbital, as between the atoms. Most metals' empty p shells aren't projected on, so their neighbours' counts and shares take in part of that weight.", "These states are calculated without spin–orbit coupling, which would split W 5d."], "structure": {"cell": {"a": 3.18, "b": 8.411, "c": 10.734}, "sites": [["W", "4c", 0, 0.0011, 0.25], ["Mo", "8f", 0, 0.2875, 0.1089], ["Ni", "4a", 0, 0, 0], ["B", "4c", 0, 0.7072, 0.25], ["B", "8f", 0, 0.4124, 0.6041]], "relaxed_in": "r²SCAN", "starting_structure": "a calculated one, made by putting other elements into a structure from the Materials Project or the Crystallography Open Database and relaxing it with the learned potential PET-OMat"}, "values": {"filled_shells": {"W 5d": {"electrons_per_atom": 4.8, "centre_eV": -4.1, "lower_mark_eV": -8.3, "upper_mark_eV": -1.3}, "Mo 4d": {"electrons_per_atom": 5.2, "centre_eV": -3.67, "lower_mark_eV": -7.4, "upper_mark_eV": -0.9}, "Ni 3d": {"electrons_per_atom": 8.7, "centre_eV": -2.97, "lower_mark_eV": -5.2, "upper_mark_eV": -1.1}, "B 2p": {"electrons_per_atom": 2.5, "centre_eV": -5.27, "lower_mark_eV": -9.1, "upper_mark_eV": -2.4}}, "states_at_the_fermi_level_per_eV_per_atom": 0.33, "mean_states_per_eV_per_atom_in_ranges_from_the_fermi_level": {"−1.5 to 0 eV": 0.4, "−0.3 to 0 eV": 0.33, "0 to 0.3 eV": 0.32, "0 to 1.5 eV": 0.49}, "shares_at_the_fermi_level_percent": {"Mo 4d": 51, "Ni 3d": 19, "W 5d": 17, "B 2p": 10, "the rest": 4}, "states_at_the_fermi_level_per_eV_per_atom_of_its_element": {"W 5d": 0.38, "Mo 4d": 0.58, "Ni 3d": 0.43, "B 2p": 0.08}}, "ground_state": {"method": "r²SCAN", "program": "our DFT code", "energy_above_hull_meV_per_atom": 1, "magnetic_order": "none"}, "notes_on_the_results": {"notes": ["Within 1.5 eV of the Fermi level the density of states, per eV and atom and averaged over about 0.1 eV, is highest (0.66) at the upper end of that range. Within 1.5 eV of the Fermi level it is lowest (0.25) at −0.40 eV."]}, "run_times": {"this_property": ["Our DFT code, r²SCAN single point with density of states (14 atoms, 576 k-points, 2,904-point k-mesh for the density of states): 44 s on 16 vCPUs (AMD EPYC)."]}}